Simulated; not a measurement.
{"formula": "Ba2GdCl7", "space_group": "P2_1/c", "property": "band gap and magnetic moments under pressure", "method": {"name": "r²SCAN+rVV10, from cells of slightly less and more volume with the shape and atoms relaxed, at 0 K", "program": "dft", "known_error": "In our tests of r²SCAN on nine mostly stiff crystals without moments, the gap's dE/d ln V was on average 1.0 eV from the measured one and its dE/dP 7 meV per GPa, though a soft crystal's error per GPa can be many times that, and those tests say nothing of a magnet's slopes."}, "notes": ["The remaining notes are on the crystal's structure and ground state.", "The gap of a halide in r²SCAN+rVV10 is typically 25 to 35% too narrow, by our tests.", "r²SCAN+rVV10 can choose the wrong magnetic order, or give one to a crystal that really has none."], "caution": "Some of these results are doubtful; see the notes after them.", "structure": {"cell": {"a": 6.763, "b": 15.57, "c": 10.53, "beta": 90.66}, "sites": [["Ba", "4e", 0.2361, 0.0616, 0.3248], ["Ba", "4e", 0.2369, 0.7209, 0.4486], ["Gd", "4e", 0.2825, 0.1266, 0.7839], ["Cl", "4e", 0.0087, 0.242, 0.305], ["Cl", "4e", 0.0104, 0.1044, 0.5843], ["Cl", "4e", 0.2077, 0.5433, 0.2873], ["Cl", "4e", 0.2171, 0.143, 0.0361], ["Cl", "4e", 0.3582, 0.57, 0.6221], ["Cl", "4e", 0.4954, 0.6036, 0.9297], ["Cl", "4e", 0.4963, 0.727, 0.2014]], "relaxed_in": "r²SCAN+rVV10", "starting_structure": "a measured one from the Crystallography Open Database"}, "values": {"gap_slope_with_pressure_meV_per_GPa": 26.8, "gap_slope_with_log_volume_eV": -0.94, "least_direct_gap_slope_with_log_volume_eV": -0.85, "log_moment_slope_with_log_volume": 0.0, "hydrostatic_bulk_modulus_GPa": 35.2}, "ground_state": {"method": "r²SCAN+rVV10", "program": "dft", "energy_above_hull_meV_per_atom": 0, "band_gap_eV": 3.86, "magnetic_order": "ferromagnetic", "kind_of_order_is_decided_in_this_method": false}, "notes_on_the_results": {"notes": ["With 2% less and more volume (steps of 0.02 in ln V), and the shape and atoms relaxed, in the same magnetic order, the pressure changes by +0.74 and −0.67 GPa, which is a bulk modulus of 35.2 GPa. Each 1% of volume changes a by 0.54%, b by 0.19% and c by 0.27%, and the angles too.", "The r²SCAN+rVV10 gap changes by +18 meV when squeezed and by −20 meV when stretched, so dE/d ln V is −0.94 eV and dE/dP is 26.8 meV per GPa.", "The least direct gap changes by +16 meV when squeezed and by −18 meV when stretched, so its dE/d ln V is −0.85 eV and its dE/dP is 24.0 meV per GPa.", "The integral of the spin density's size, which is 0.71 μB per atom, changes by −0.01% when squeezed and by +0.01% when stretched, so d ln m/d ln V is 0.00. The net moment doesn't change.", "A slope of under 1 eV in the volume is within the method's error, so even its sign is unsure.", "The remaining notes are on the crystal's structure and ground state.", "Learned potentials relaxed some other structures of this formula and put them higher, and DFT didn't calculate them, so one may still be lower.", "The magnetic order is undecided, since the lowest states are too close to rank with confidence."]}, "run_times": {"this_property": ["r²SCAN+rVV10 relaxation in a fixed cell, 7 runs (40 atoms, 36 k-points, spin-polarised): from 44 s (1 step) to 3.5 min (5 steps) on 16 vCPUs, summing to 11 min.", "r²SCAN+rVV10 single point with band energies, 3 runs (40 atoms, 36 k-points, bands at 24 k-points, spin-polarised): 43 s to 1.8 min each on 16 vCPUs, summing to 3.7 min.", "Together these used 4.0 vCPU-hours."]}}